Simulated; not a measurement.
{"material": "amorphous SiO₂/largely crystalline HfO₂ with an oxide layer of 75% Mg and 25% Li", "family": "dipole layers between amorphous silica and largely crystalline hafnia", "design": {"dopant": "Mg", "codopant": "Li", "share": 25}, "added_cations_1e14_per_cm2": {"Li": 1.81, "Mg": 5.44}, "method": "Learned potentials made this structure. NEP89 quenched the two films, and PET-MAD relaxed them, and then, with every mass set to 25 u, melted the middle of the stack at 5000 K, held it at 3200 K for 4.5 ps, cooled it to 1400 K in 9 ps and then to 100 K, and relaxed it. r²SCAN at 500 eV (PAW, Γ point, dipole correction) then relaxed it for up to 12 steps, towards 0.12 eV/Å. Atoms tagged 0 stayed where the potentials put them, and those tagged 2 moved as one body. The undoped stacks' and crystalline oxides' values were calculated beforehand in the DFT code, with the same PAW files. A threshold shift is the vacuum step of a blank, which is the same stack with a layer of HfO₂, less this stack's.", "check_against_measurements": "This method missed its check: for six elements, differences between mean shifts were 0.32 V off, where 0.25 was allowed and predicting no change gives 0.44. That supports a large change's direction, and not its size. The other quantities are unchecked. No measured shift was compared for Li.", "limits": "There is no silicon channel, gate metal or fixed charge, and the layer was put at the interface by hand. The potentials have no explicit long-range electrostatics. PET-MAD's energies favour large dipoles more than r²SCAN's do, so it probably exaggerates differences between layers. The slab's free faces can set its gap. The melt's height is fixed by an assumed volume for each oxide, which the added thickness mostly repeats.", "note": "This is one small glass. Its step scatters from glass to glass by 0.6 to 1.2 V, depending on the layer, so only the mean of many is a prediction. A state's shares are as the DFT code divides it among the atoms, and another division would give other shares.", "zero_of_the_shifts": "The blank only adds HfO₂ to HfO₂, which should shift nothing, yet its vacuum step lies 0.26 ± 0.05 V from that of the stack with no layer, for an unknown cause. So the zero of these shifts is unsure by about that much, and those from the blank were mostly more negative than the measured ones.", "threshold_shift_of_all_cells_V": {"mean": -0.521, "standard_error": 0.086, "cells": 126, "mean_from_the_stack_with_no_layer": -0.262}, "r2SCAN": {"vacuum_step_hafnia_less_silica_eV": -0.598, "slab_gap_eV": 4.229, "highest_filled_state_shares": {"Si": 0.0, "O": 0.95, "Hf": 0.05, "Mg": 0.0, "Li": 0.0}, "lowest_empty_state_shares": {"Si": 0.08, "O": 0.59, "Hf": 0.17, "Mg": 0.14, "Li": 0.02}, "threshold_shift_V": -0.82, "largest_force_left_eV_per_angstrom": 0.095, "dopants": {"Li": {"effective_coordination_number": 2.8, "oxygen_bond_angstrom": 1.952, "share_of_its_oxygens_on_Si": 1.0, "share_of_its_oxygens_on_Hf": 0.33}, "Mg": {"effective_coordination_number": 3.88, "oxygen_bond_angstrom": 2.005, "share_of_its_oxygens_on_Si": 0.5, "share_of_its_oxygens_on_Hf": 0.73}}, "Si_O_Si_bridges": 39, "oxygens_on_one_Si": 18, "O_O_bonds": 0}, "structure_from_the_learned_potentials": {"cell_angstrom": [10.5, 10.5, 28.0], "elements": "Si O O Si Si Si Si O O Si Si O Si O O O O O O Si O O Si O O O O Si O Si O Si O O O O O O Si O O O Si O Si O Si Si O Si O Si Si O O Si O O O O O O O Si O Si O O O O O O O O O Hf Hf Hf O O O Hf O Hf O Hf O Hf Hf Hf O O O Hf O O Hf Hf O O Hf Hf O O O Hf O O Hf O O Hf O O O O O Hf Hf O O Hf O O Hf O O Hf Hf O O O O O O O O O O O Hf O O O Mg Mg O Mg O O O Li Mg Li O Mg O Mg O", "tags": "000110000011010101110110011001011111011101001111100011011110010010101010121212222212222122112112112121211122111211212122112212222111211211211122111111111111111", "positions_angstrom": [[0.76, 0.581, 5.951], [4.452, 4.374, 8.117], [8.65, 3.185, 6.84], [2.663, 1.864, 13.606], [9.142, 3.873, 10.538], [4.683, 7.5, 6.65], [5.706, 1.906, 6.043], [0.191, 9.733, 6.657], [2.17, 0.05, 5.298], [8.631, 1.666, 6.251], [7.599, 8.596, 12.696], [2.869, 5.876, 9.559], [9.533, 9.768, 7.8], [0.053, 5.052, 13.771], [4.379, 6.017, 6.037], [8.33, 2.54, 10.781], [1.183, 1.844, 6.876], [0.593, 9.11, 11.756], [9.388, 2.879, 14.754], [10.486, 8.814, 13.272], [5.341, 3.475, 5.778], [5.825, 10.37, 9.472], [3.39, 5.685, 13.385], [3.704, 10.429, 7.553], [3.813, 7.754, 8.006], [7.05, 7.453, 11.645], [5.65, 2.205, 11.411], [9.352, 4.511, 7.443], [2.787, 3.875, 6.14], [0.947, 4.363, 12.625], [4.206, 8.718, 5.66], [9.049, 9.958, 15.503], [10.106, 9.783, 9.335], [3.645, 3.988, 16.948], [1.041, 8.152, 14.244], [8.156, 5.123, 11.133], [7.197, 1.58, 5.5], [3.881, 7.215, 13.362], [3.243, 4.344, 9.239], [4.599, 4.606, 13.284], [8.646, 0.603, 7.493], [3.662, 3.698, 10.672], [1.56, 3.396, 7.087], [2.054, 3.38, 8.632], [3.047, 7.497, 9.448], [2.17, 5.388, 12.365], [9.857, 4.421, 15.072], [4.107, 2.159, 10.984], [3.861, 8.229, 10.634], [7.62, 7.162, 7.799], [9.89, 1.242, 5.257], [4.726, 0.668, 8.583], [8.076, 6.684, 10.647], [3.264, 1.394, 12.169], [8.622, 8.436, 7.796], [0.182, 8.559, 10.252], [7.157, 6.814, 9.298], [3.734, 1.382, 9.635], [1.844, 0.727, 14.389], [9.582, 4.357, 9.04], [0.354, 4.46, 6.808], [9.109, 8.004, 12.967], [4.675, 0.869, 5.323], [4.265, 4.461, 6.492], [9.527, 7.38, 10.382], [3.661, 10.243, 5.928], [1.495, 8.025, 9.49], [8.454, 5.859, 7.214], [0.063, 3.994, 11.349], [5.608, 1.663, 7.66], [7.685, 0.381, 15.406], [6.298, 7.531, 6.912], [1.742, 4.202, 18.56], [6.497, 1.61, 22.74], [5.194, 8.603, 19.086], [5.059, 1.609, 21.215], [5.879, 10.452, 18.48], [10.314, 5.104, 21.21], [6.171, 10.358, 20.928], [8.942, 5.103, 22.679], [3.645, 6.864, 20.735], [10.309, 1.608, 21.212], [9.99, 0.022, 16.694], [5.056, 8.61, 21.22], [3.643, 10.362, 20.732], [7.644, 10.357, 22.312], [8.903, 3.349, 20.727], [5.418, 6.864, 18.137], [7.647, 6.857, 22.313], [7.648, 3.354, 22.31], [2.94, 5.644, 14.995], [6.073, 3.038, 16.808], [3.686, 8.614, 22.692], [2.144, 5.342, 17.01], [5.756, 5.731, 15.722], [8.897, 6.859, 20.728], [3.106, 0.472, 16.077], [9.115, 10.479, 18.612], [1.245, 8.609, 22.74], [0.417, 4.206, 16.312], [2.394, 6.859, 22.317], [6.718, 3.2, 18.709], [6.18, 3.357, 20.919], [10.288, 1.613, 19.076], [9.828, 10.17, 14.055], [4.854, 3.967, 15.384], [0.93, 3.356, 20.919], [6.503, 5.105, 22.74], [10.427, 3.402, 18.245], [5.09, 1.872, 19.08], [8.492, 3.282, 17.452], [2.396, 3.357, 22.314], [4.205, 9.541, 14.356], [7.53, 9.501, 17.95], [0.923, 6.859, 20.926], [3.575, 6.758, 17.348], [0.921, 10.36, 20.926], [9.388, 6.906, 18.477], [2.392, 10.36, 22.316], [8.938, 8.609, 22.683], [7.533, 6.721, 17.679], [7.368, 6.933, 15.625], [3.687, 1.609, 22.689], [3.652, 3.355, 20.731], [7.678, 2.419, 15.708], [6.172, 6.86, 20.929], [1.25, 5.106, 22.74], [10.308, 8.61, 21.212], [5.063, 5.106, 21.216], [10.048, 8.698, 19.063], [8.595, 5.375, 15.369], [8.984, 8.365, 15.831], [8.894, 10.36, 20.726], [9.82, 5.089, 19.117], [5.623, 5.01, 19.013], [6.498, 8.608, 22.743], [2.416, 1.466, 17.51], [0.502, 6.768, 17.259], [1.245, 1.612, 22.741], [7.485, 1.306, 18.819], [3.803, 7.805, 15.426], [1.54, 2.996, 13.28], [3.691, 5.108, 22.685], [8.937, 1.604, 22.685], [7.074, 0.952, 10.753], [3.665, 8.917, 12.479], [5.065, 0.292, 16.706], [5.966, 9.808, 15.202], [5.607, 8.116, 16.35], [2.52, 9.042, 16.369], [6.572, 3.169, 14.296], [0.11, 1.473, 14.146], [6.255, 3.704, 12.46], [5.692, 8.607, 10.095], [3.793, 2.231, 14.708], [0.673, 8.402, 16.186], [6.862, 8.329, 14.125], [3.288, 2.85, 18.613], [7.375, 10.028, 12.075]]}, "structure_after_r2SCAN": {"cell_angstrom": [10.5, 10.5, 28.0], "elements": "Si O O Si Si Si Si O O Si Si O Si O O O O O O Si O O Si O O O O Si O Si O Si O O O O O O Si O O O Si O Si O Si Si O Si O Si Si O O Si O O O O O O O Si O Si O O O O O O O O O Hf Hf Hf O O O Hf O Hf O Hf O Hf Hf Hf O O O Hf O O Hf Hf O O Hf Hf O O O Hf O O Hf O O Hf O O O O O Hf Hf O O Hf O O Hf O O Hf Hf O O O O O O O O O O O Hf O O O Mg Mg O Mg O O O Li Mg Li O Mg O Mg O", "tags": "000110000011010101110110011001011111011101001111100011011110010010101010121212222212222122112112112121211122111211212122112212222111211211211122111111111111111", "positions_angstrom": [[0.76, 0.581, 5.951], [4.452, 4.374, 8.117], [8.65, 3.185, 6.84], [2.67, 2.003, 13.558], [9.161, 3.906, 10.541], [4.683, 7.5, 6.65], [5.706, 1.906, 6.043], [0.191, 9.733, 6.657], [2.17, 0.05, 5.298], [8.631, 1.666, 6.251], [7.638, 8.678, 12.643], [2.838, 5.895, 9.516], [9.533, 9.768, 7.8], [0.071, 5.231, 13.681], [4.379, 6.017, 6.037], [8.367, 2.567, 10.771], [1.183, 1.844, 6.876], [0.616, 9.153, 11.707], [9.371, 3.074, 14.651], [10.5, 8.915, 13.231], [5.341, 3.475, 5.778], [5.818, 10.378, 9.472], [3.411, 5.842, 13.298], [3.704, 10.429, 7.553], [3.813, 7.754, 8.006], [7.079, 7.485, 11.649], [5.667, 2.266, 11.359], [9.352, 4.511, 7.443], [2.787, 3.875, 6.14], [0.981, 4.521, 12.563], [4.206, 8.718, 5.66], [9.016, 10.139, 15.399], [10.092, 9.806, 9.328], [3.639, 4.158, 16.84], [1.091, 8.301, 14.195], [8.156, 5.145, 11.132], [7.197, 1.58, 5.5], [3.92, 7.36, 13.278], [3.232, 4.366, 9.225], [4.603, 4.746, 13.197], [8.646, 0.603, 7.493], [3.667, 3.743, 10.654], [1.56, 3.396, 7.087], [2.054, 3.38, 8.632], [3.02, 7.515, 9.426], [2.187, 5.558, 12.271], [9.853, 4.606, 14.977], [4.12, 2.208, 10.955], [3.814, 8.274, 10.603], [7.62, 7.162, 7.799], [9.89, 1.242, 5.257], [4.726, 0.668, 8.583], [8.086, 6.705, 10.647], [3.268, 1.472, 12.141], [8.622, 8.436, 7.796], [0.179, 8.578, 10.228], [7.164, 6.817, 9.299], [3.741, 1.412, 9.617], [1.808, 0.896, 14.335], [9.582, 4.357, 9.04], [0.354, 4.46, 6.808], [9.137, 8.073, 12.954], [4.675, 0.869, 5.323], [4.265, 4.461, 6.492], [9.538, 7.39, 10.37], [3.661, 10.243, 5.928], [1.468, 8.036, 9.431], [8.454, 5.859, 7.214], [0.086, 4.08, 11.319], [5.608, 1.663, 7.66], [7.65, 0.543, 15.228], [6.298, 7.531, 6.912], [1.731, 4.408, 18.462], [6.42, 1.821, 22.623], [5.158, 8.82, 18.976], [4.982, 1.82, 21.098], [5.842, 10.664, 18.386], [10.238, 5.315, 21.093], [6.094, 10.568, 20.811], [8.865, 5.314, 22.562], [3.568, 7.075, 20.618], [10.232, 1.819, 21.095], [9.908, 0.32, 16.568], [4.98, 8.821, 21.103], [3.566, 10.573, 20.615], [7.567, 10.568, 22.196], [8.826, 3.559, 20.61], [5.395, 7.075, 18.05], [7.57, 7.067, 22.196], [7.571, 3.564, 22.194], [2.931, 5.808, 14.892], [6.081, 3.201, 16.714], [3.609, 8.825, 22.575], [2.14, 5.516, 16.903], [5.769, 5.894, 15.62], [8.82, 7.069, 20.611], [3.059, 0.664, 16.033], [9.062, 10.692, 18.495], [1.168, 8.82, 22.623], [0.421, 4.379, 16.203], [2.317, 7.069, 22.2], [6.702, 3.407, 18.621], [6.103, 3.568, 20.802], [10.24, 1.811, 18.973], [9.831, 10.289, 13.956], [4.873, 4.125, 15.303], [0.854, 3.567, 20.802], [6.426, 5.315, 22.623], [10.424, 3.588, 18.136], [5.048, 2.089, 18.965], [8.495, 3.465, 17.348], [2.319, 3.567, 22.197], [4.164, 9.695, 14.255], [7.478, 9.748, 17.781], [0.846, 7.069, 20.81], [3.569, 6.93, 17.24], [0.844, 10.57, 20.809], [9.381, 7.095, 18.363], [2.315, 10.57, 22.199], [8.861, 8.819, 22.566], [7.511, 6.936, 17.601], [7.354, 7.11, 15.552], [3.61, 1.82, 22.572], [3.576, 3.566, 20.614], [7.68, 2.566, 15.624], [6.095, 7.07, 20.812], [1.174, 5.317, 22.623], [10.231, 8.82, 21.095], [4.986, 5.317, 21.099], [9.982, 8.905, 18.939], [8.616, 5.587, 15.288], [9.002, 8.555, 15.785], [8.817, 10.57, 20.609], [9.801, 5.28, 19.002], [5.587, 5.208, 18.899], [6.421, 8.818, 22.626], [2.33, 1.696, 17.418], [0.505, 6.938, 17.173], [1.168, 1.823, 22.624], [7.445, 1.518, 18.736], [3.769, 7.981, 15.339], [1.601, 3.178, 13.229], [3.614, 5.318, 22.568], [8.86, 1.814, 22.568], [7.099, 1.013, 10.703], [3.552, 9.048, 12.42], [5.022, 0.475, 16.608], [5.921, 9.986, 15.102], [5.577, 8.284, 16.254], [2.512, 9.234, 16.32], [6.591, 3.322, 14.211], [0.076, 1.634, 14.041], [6.248, 3.813, 12.376], [5.671, 8.639, 10.139], [3.81, 2.369, 14.646], [0.672, 8.578, 16.127], [6.869, 8.506, 14.063], [3.263, 3.053, 18.502], [7.459, 10.075, 11.95]]}, "run_times": ["melt and quench of 2 cells with the learned potential PET-MAD, 64 runs (159 atoms): 2,486 to 4,878 s each on 4 vCPUs (AMD EPYC, Intel Xeon).", "r²SCAN relaxation, 127 runs (159 atoms): 87 to 1,360 s each on 16 vCPUs (AMD EPYC, Intel Xeon).", "HSE06 single point, 4 runs (159 atoms): 569 to 758 s each on 16 vCPUs (Intel Xeon)."]}